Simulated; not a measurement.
{"series": "Core levels after adsorption of HfCl4 on monoclinic HfO₂(-111)", "what_changes": "how the surface is ended", "about": "These values are gathered from the members' own records, and the series may have further members that aren't given here. A pair of members is compared in the methods that have both. The methods disagree on it if two put it in opposite orders, each by more than any stated margin, and it's otherwise too close to tell if one is within that margin. Signs are counted likewise. A percentage is null where the mean size is within the margin. Agreement between methods doesn't show that they're right.", "quantities": [{"quantity": "Hf 4f7/2 binding energy from the clean face's vacuum level, in eV", "methods_and_checks": ["Plane-wave PAW DFT in VASP 6.6.1, as the difference of total energies with and without a core hole, corrected on a surface for the hole's periodic images. Each functional takes the same structure, which r²SCAN+rVV10 in our DFT code relaxed, mostly from a learned potential's proposal. Each element's binding energies are tied to one measured line, so the functionals' agreement on their size shows little, and it's their changes between members that test them. The runs have a frozen core, and on our test molecules r²SCAN's 2p shifts of Al, Si, P and S were on average 6 to 7% larger than all-electron PySCF's, by up to 0.6 eV, and some metals' were off by as large a share or more. A small shift whose initial- and final-state parts nearly cancel can be off by a larger one. A member with unlike atoms of an element gives the sort that its note names. Unless the quantity names an element, that atom can be of another element from one member to the next, as the one that binds comes first. Outside metals each face has its own zero, its vacuum level, so a change of binding energy between faces includes that of their potentials, and spectra wouldn't show it as it stands. Members can differ in their site and coverage, and their own records have the known errors."], "members": [{"member": "bare monoclinic HfO₂(-111)", "note": "4f7/2 of Hf in HfCl4, bonded to 4 Cl, and to 2 O of the surface; its own record has a doubt; its sort is unchecked against measurements", "r²SCAN": 22.32, "HSE06": 22.35, "PBEsol": 21.91}, {"member": "fluorinated monoclinic HfO₂(-111), with 18.3 F per nm²", "note": "4f7/2 of Hf in HfCl4, bonded to 4 Cl, and to 2 F of the surface; its own record has a doubt; its sort is unchecked against measurements", "r²SCAN": 23.66, "HSE06": 23.72, "PBEsol": 23.2}, {"member": "hydroxylated monoclinic HfO₂(-111), with 2.3 terminal OH and 2.3 bridging OH per nm²", "note": "4f7/2 of Hf in HfCl4, bonded to 4 Cl, and to 2 O of the surface; its own record has a doubt; its sort is unchecked against measurements", "r²SCAN": 22.01, "HSE06": 22.03, "PBEsol": 21.59}, {"member": "hydroxylated monoclinic HfO₂(-111), with 2.3 terminal OH, 2.3 bridging OH and 2.3 H₂O per nm²", "note": "4f7/2 of Hf in HfCl4, bonded to 4 Cl, and to 2 O of the surface; its sort is unchecked against measurements", "r²SCAN": 21.96, "HSE06": 21.98, "PBEsol": 21.52}], "agreement": {"margin": 0.1, "all methods": {"on_each_member's_sign": {"agree": 4, "disagree": 0}, "on_each_pair's_order": {"agree": 5, "disagree": 0, "too_close_to_tell": 1}}, "HSE06 against r²SCAN": {"on_each_member's_sign": {"agree": 4, "disagree": 0}, "on_each_pair's_order": {"agree": 5, "disagree": 0, "too_close_to_tell": 1}, "mean_difference": 0.0325, "mean_absolute_difference_as_percent_of_the_mean_size": 0.1, "mean_absolute_difference_in_changes_between_members_as_percent_of_their_mean_size": 2.4}, "PBEsol against r²SCAN": {"on_each_member's_sign": {"agree": 4, "disagree": 0}, "on_each_pair's_order": {"agree": 5, "disagree": 0, "too_close_to_tell": 1}, "mean_difference": -0.433, "mean_absolute_difference_as_percent_of_the_mean_size": 1.9, "mean_absolute_difference_in_changes_between_members_as_percent_of_their_mean_size": 3.1}}}, {"quantity": "shift from free HfCl4's Hf bonded to 4 Cl, in eV", "methods_and_checks": ["Plane-wave PAW DFT in VASP 6.6.1, as the difference of total energies with and without a core hole, corrected on a surface for the hole's periodic images. Each functional takes the same structure, which r²SCAN+rVV10 in our DFT code relaxed, mostly from a learned potential's proposal. Each element's binding energies are tied to one measured line, so the functionals' agreement on their size shows little, and it's their changes between members that test them. The runs have a frozen core, and on our test molecules r²SCAN's 2p shifts of Al, Si, P and S were on average 6 to 7% larger than all-electron PySCF's, by up to 0.6 eV, and some metals' were off by as large a share or more. A small shift whose initial- and final-state parts nearly cancel can be off by a larger one. A member with unlike atoms of an element gives the sort that its note names. Unless the quantity names an element, that atom can be of another element from one member to the next, as the one that binds comes first. Outside metals each face has its own zero, its vacuum level, so a change of binding energy between faces includes that of their potentials, and spectra wouldn't show it as it stands. Members can differ in their site and coverage, and their own records have the known errors."], "members": [{"member": "bare monoclinic HfO₂(-111)", "note": "4f7/2 of Hf in HfCl4, bonded to 4 Cl, and to 2 O of the surface; counted from free HfCl4's Hf bonded to 4 Cl; its own record has a doubt; its sort is unchecked against measurements", "r²SCAN": -1.95, "HSE06": -1.92, "PBEsol": -1.98}, {"member": "fluorinated monoclinic HfO₂(-111), with 18.3 F per nm²", "note": "4f7/2 of Hf in HfCl4, bonded to 4 Cl, and to 2 F of the surface; counted from free HfCl4's Hf bonded to 4 Cl; its own record has a doubt; its sort is unchecked against measurements", "r²SCAN": -0.61, "HSE06": -0.55, "PBEsol": -0.69}, {"member": "hydroxylated monoclinic HfO₂(-111), with 2.3 terminal OH and 2.3 bridging OH per nm²", "note": "4f7/2 of Hf in HfCl4, bonded to 4 Cl, and to 2 O of the surface; counted from free HfCl4's Hf bonded to 4 Cl; its own record has a doubt; its sort is unchecked against measurements", "r²SCAN": -2.26, "HSE06": -2.24, "PBEsol": -2.3}, {"member": "hydroxylated monoclinic HfO₂(-111), with 2.3 terminal OH, 2.3 bridging OH and 2.3 H₂O per nm²", "note": "4f7/2 of Hf in HfCl4, bonded to 4 Cl, and to 2 O of the surface; counted from free HfCl4's Hf bonded to 4 Cl; its sort is unchecked against measurements", "r²SCAN": -2.31, "HSE06": -2.29, "PBEsol": -2.36}], "agreement": {"margin": 0.1, "all methods": {"on_each_member's_sign": {"agree": 4, "disagree": 0}, "on_each_pair's_order": {"agree": 5, "disagree": 0, "too_close_to_tell": 1}}, "HSE06 against r²SCAN": {"on_each_member's_sign": {"agree": 4, "disagree": 0}, "on_each_pair's_order": {"agree": 5, "disagree": 0, "too_close_to_tell": 1}, "mean_difference": 0.0325, "mean_absolute_difference_as_percent_of_the_mean_size": 1.8, "mean_absolute_difference_in_changes_between_members_as_percent_of_their_mean_size": 2.4}, "PBEsol against r²SCAN": {"on_each_member's_sign": {"agree": 4, "disagree": 0}, "on_each_pair's_order": {"agree": 5, "disagree": 0, "too_close_to_tell": 1}, "mean_difference": -0.05, "mean_absolute_difference_as_percent_of_the_mean_size": 2.8, "mean_absolute_difference_in_changes_between_members_as_percent_of_their_mean_size": 3.0}}}, {"quantity": "Cl 2p3/2 binding energy from the clean face's vacuum level, in eV", "methods_and_checks": ["Plane-wave PAW DFT in VASP 6.6.1, as the difference of total energies with and without a core hole, corrected on a surface for the hole's periodic images. Each functional takes the same structure, which r²SCAN+rVV10 in our DFT code relaxed, mostly from a learned potential's proposal. Each element's binding energies are tied to one measured line, so the functionals' agreement on their size shows little, and it's their changes between members that test them. The runs have a frozen core, and on our test molecules r²SCAN's 2p shifts of Al, Si, P and S were on average 6 to 7% larger than all-electron PySCF's, by up to 0.6 eV, and some metals' were off by as large a share or more. A small shift whose initial- and final-state parts nearly cancel can be off by a larger one. A member with unlike atoms of an element gives the sort that its note names. Unless the quantity names an element, that atom can be of another element from one member to the next, as the one that binds comes first. Outside metals each face has its own zero, its vacuum level, so a change of binding energy between faces includes that of their potentials, and spectra wouldn't show it as it stands. Members can differ in their site and coverage, and their own records have the known errors."], "members": [{"member": "bare monoclinic HfO₂(-111)", "note": "2p3/2 of Cl in HfCl4, bonded to Hf, and to 2 Hf of the surface; its own record has a doubt; its sort is unchecked against measurements", "r²SCAN": 203.82, "HSE06": 203.83, "PBEsol": 203.84}, {"member": "fluorinated monoclinic HfO₂(-111), with 18.3 F per nm²", "note": "2p3/2 of Cl in HfCl4, bonded to Hf, and to Hf of the surface; its own record has a doubt; its sort is unchecked against measurements", "r²SCAN": 205.45, "HSE06": 205.52, "PBEsol": 205.38}, {"member": "hydroxylated monoclinic HfO₂(-111), with 2.3 terminal OH and 2.3 bridging OH per nm²", "note": "2p3/2 of Cl in HfCl4, bonded to Hf, and to Hf of the surface; its own record has a doubt; its sort is unchecked against measurements", "r²SCAN": 203.74, "HSE06": 203.76, "PBEsol": 203.75}, {"member": "hydroxylated monoclinic HfO₂(-111), with 2.3 terminal OH, 2.3 bridging OH and 2.3 H₂O per nm²", "note": "2p3/2 of Cl in HfCl4, bonded to Hf, and to Hf of the surface; its sort is unchecked against measurements", "r²SCAN": 203.98, "HSE06": 204.01, "PBEsol": 203.98}], "agreement": {"margin": 0.1, "all methods": {"on_each_member's_sign": {"agree": 4, "disagree": 0}, "on_each_pair's_order": {"agree": 5, "disagree": 0, "too_close_to_tell": 1}}, "HSE06 against r²SCAN": {"on_each_member's_sign": {"agree": 4, "disagree": 0}, "on_each_pair's_order": {"agree": 5, "disagree": 0, "too_close_to_tell": 1}, "mean_difference": 0.0325, "mean_absolute_difference_as_percent_of_the_mean_size": 0.0, "mean_absolute_difference_in_changes_between_members_as_percent_of_their_mean_size": 3.6}, "PBEsol against r²SCAN": {"on_each_member's_sign": {"agree": 4, "disagree": 0}, "on_each_pair's_order": {"agree": 5, "disagree": 0, "too_close_to_tell": 1}, "mean_difference": -0.01, "mean_absolute_difference_as_percent_of_the_mean_size": 0.0, "mean_absolute_difference_in_changes_between_members_as_percent_of_their_mean_size": 5.3}}}, {"quantity": "shift from free HfCl4's Cl bonded to Hf, in eV", "methods_and_checks": ["Plane-wave PAW DFT in VASP 6.6.1, as the difference of total energies with and without a core hole, corrected on a surface for the hole's periodic images. Each functional takes the same structure, which r²SCAN+rVV10 in our DFT code relaxed, mostly from a learned potential's proposal. Each element's binding energies are tied to one measured line, so the functionals' agreement on their size shows little, and it's their changes between members that test them. The runs have a frozen core, and on our test molecules r²SCAN's 2p shifts of Al, Si, P and S were on average 6 to 7% larger than all-electron PySCF's, by up to 0.6 eV, and some metals' were off by as large a share or more. A small shift whose initial- and final-state parts nearly cancel can be off by a larger one. A member with unlike atoms of an element gives the sort that its note names. Unless the quantity names an element, that atom can be of another element from one member to the next, as the one that binds comes first. Outside metals each face has its own zero, its vacuum level, so a change of binding energy between faces includes that of their potentials, and spectra wouldn't show it as it stands. Members can differ in their site and coverage, and their own records have the known errors."], "members": [{"member": "bare monoclinic HfO₂(-111)", "note": "2p3/2 of Cl in HfCl4, bonded to Hf, and to 2 Hf of the surface; counted from free HfCl4's Cl bonded to Hf; its own record has a doubt; its sort is unchecked against measurements", "r²SCAN": -2.31, "HSE06": -2.32, "PBEsol": -2.3}, {"member": "fluorinated monoclinic HfO₂(-111), with 18.3 F per nm²", "note": "2p3/2 of Cl in HfCl4, bonded to Hf, and to Hf of the surface; counted from free HfCl4's Cl bonded to Hf; its own record has a doubt; its sort is unchecked against measurements", "r²SCAN": -0.68, "HSE06": -0.63, "PBEsol": -0.76}, {"member": "hydroxylated monoclinic HfO₂(-111), with 2.3 terminal OH and 2.3 bridging OH per nm²", "note": "2p3/2 of Cl in HfCl4, bonded to Hf, and to Hf of the surface; counted from free HfCl4's Cl bonded to Hf; its own record has a doubt; its sort is unchecked against measurements", "r²SCAN": -2.39, "HSE06": -2.39, "PBEsol": -2.39}, {"member": "hydroxylated monoclinic HfO₂(-111), with 2.3 terminal OH, 2.3 bridging OH and 2.3 H₂O per nm²", "note": "2p3/2 of Cl in HfCl4, bonded to Hf, and to Hf of the surface; counted from free HfCl4's Cl bonded to Hf; its sort is unchecked against measurements", "r²SCAN": -2.15, "HSE06": -2.14, "PBEsol": -2.16}], "agreement": {"margin": 0.1, "all methods": {"on_each_member's_sign": {"agree": 4, "disagree": 0}, "on_each_pair's_order": {"agree": 5, "disagree": 0, "too_close_to_tell": 1}}, "HSE06 against r²SCAN": {"on_each_member's_sign": {"agree": 4, "disagree": 0}, "on_each_pair's_order": {"agree": 5, "disagree": 0, "too_close_to_tell": 1}, "mean_difference": 0.0125, "mean_absolute_difference_as_percent_of_the_mean_size": 0.9, "mean_absolute_difference_in_changes_between_members_as_percent_of_their_mean_size": 3.6}, "PBEsol against r²SCAN": {"on_each_member's_sign": {"agree": 4, "disagree": 0}, "on_each_pair's_order": {"agree": 5, "disagree": 0, "too_close_to_tell": 1}, "mean_difference": -0.02, "mean_absolute_difference_as_percent_of_the_mean_size": 1.3, "mean_absolute_difference_in_changes_between_members_as_percent_of_their_mean_size": 5.3}}}, {"quantity": "shift from the substrate's own line, of a surface atom that the species has changed, in eV", "methods_and_checks": ["Plane-wave PAW DFT in VASP 6.6.1, as the difference of total energies with and without a core hole, corrected on a surface for the hole's periodic images. Each functional takes the same structure, which r²SCAN+rVV10 in our DFT code relaxed, mostly from a learned potential's proposal. Each element's binding energies are tied to one measured line, so the functionals' agreement on their size shows little, and it's their changes between members that test them. The runs have a frozen core, and on our test molecules r²SCAN's 2p shifts of Al, Si, P and S were on average 6 to 7% larger than all-electron PySCF's, by up to 0.6 eV, and some metals' were off by as large a share or more. A small shift whose initial- and final-state parts nearly cancel can be off by a larger one. A member with unlike atoms of an element gives the sort that its note names. Unless the quantity names an element, that atom can be of another element from one member to the next, as the one that binds comes first. Outside metals each face has its own zero, its vacuum level, so a change of binding energy between faces includes that of their potentials, and spectra wouldn't show it as it stands. Members can differ in their site and coverage, and their own records have the known errors."], "members": [{"member": "bare monoclinic HfO₂(-111)", "note": "4f7/2 of surface Hf bonded to 6 O, and to Cl of the species; its own record has a doubt; its sort is unchecked against measurements", "r²SCAN": 0.04, "HSE06": 0.05, "PBEsol": 0.01}, {"member": "fluorinated monoclinic HfO₂(-111), with 18.3 F per nm²", "note": "4f7/2 of surface Hf bonded to 3 O and 4 F, and to Cl of the species; its own record has a doubt; its sort is unchecked against measurements. Its energy was slow to settle, probably as electrons drifted into a level that the hole pulls down, so every functional's value may include some or all of that transfer.", "HSE06": 1.01, "PBEsol": 0.9}, {"member": "hydroxylated monoclinic HfO₂(-111), with 2.3 terminal OH and 2.3 bridging OH per nm²", "note": "4f7/2 of surface Hf bonded to 6 O, and to Cl of the species; its own record has a doubt; its sort is unchecked against measurements", "r²SCAN": 0.18, "HSE06": 0.2, "PBEsol": 0.16}, {"member": "hydroxylated monoclinic HfO₂(-111), with 2.3 terminal OH, 2.3 bridging OH and 2.3 H₂O per nm²", "note": "4f7/2 of surface Hf bonded to 6 O, and to Cl of the species; its sort is unchecked against measurements", "r²SCAN": 0.35, "HSE06": 0.38, "PBEsol": 0.31}]}]}